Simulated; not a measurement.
{"formula": "Ag5Au5Ga2", "space_group": "C2/m", "property": "Mössbauer parameters", "of": {"nucleus": "197Au"}, "method": {"name": "r²SCAN", "program": "dft", "known_error": "Those of linear gold(I) were 11 to 38% too small, and those of square-planar gold(III) up to 1.9 mm/s off, most of all where the measured one is near zero."}, "notes": ["Spin–orbit coupling is left out, which can move the gradients at and beside Au. In our tests it moved some heavy elements' by next to nothing, and Bi's in Bi₂Se₃ by over half.", "Where the asymmetry is near 1, the signs and Vzz's axis say little."], "caution": "Some of these results are doubtful; see the notes after them.", "structure": {"cell": {"a": 13.792, "b": 4.579, "c": 8.059, "beta": 124.97}, "sites": [["Ag", "2a", 0, 0, 0], ["Ag", "4i", 0.0874, 0, 0.7515], ["Ag", "4i", 0.1783, 0, 0.4982], ["Au", "2d", 0, 0.5, 0.5], ["Au", "4i", 0.2561, 0, 0.2077], ["Au", "4i", 0.4318, 0, 0.7545], ["Ga", "4i", 0.3397, 0, 0.9675]], "relaxed_in": "r²SCAN", "starting_structure": "a calculated one from the Alexandria database"}, "values": {"sites": {"Au1": {"isomer_shift_mm_per_s": null, "quadrupole_splitting_mm_per_s": 0.9, "Vzz_1e21_V_per_m2": 7.97, "asymmetry": 0.63, "Vzz_axis": "along b"}, "Au2": {"isomer_shift_mm_per_s": null, "quadrupole_splitting_mm_per_s": 1.08, "Vzz_1e21_V_per_m2": 9.03, "asymmetry": 0.91, "Vzz_axis": "towards a neighbouring Ga"}, "Au3": {"isomer_shift_mm_per_s": null, "quadrupole_splitting_mm_per_s": -0.58, "Vzz_1e21_V_per_m2": -4.95, "asymmetry": 0.8, "Vzz_axis": "along c"}}}, "ground_state": {"method": "r²SCAN", "program": "dft", "energy_above_hull_meV_per_atom": 44, "magnetic_order": "none"}, "notes_on_the_results": {"notes": ["The parameters are for atoms at rest. Velocities are for the γ ray of 77.3 keV. The splitting has the sign of eQVzz, for the ground level's tabulated quadrupole moment Q of +547 mb (Stone, IAEA, INDC(NDS)-0833, 2021). A site's number counts its element's sites in the structure's order.", "At Au1 the isomer shift comes out as +0.99 mm/s.", "At Au1, a coarser mesh of k-points changes the quadrupole splitting by 0.10 mm/s.", "At Au2 the isomer shift comes out as +2.24 mm/s.", "At Au3 the isomer shift comes out as +2.20 mm/s.", "At Au3, a coarser mesh of k-points changes the quadrupole splitting by 0.09 mm/s.", "By Löwdin's projections in the DFT code, Au1's d orbitals hold 9.76 electrons, and dxy + dx²−y² − (dxz + dyz)/2 − dz² is −0.04, with z along the axis of Vzz; Au2's d orbitals hold 9.68 electrons, and dxy + dx²−y² − (dxz + dyz)/2 − dz² is −0.02, with z along the axis of Vzz; Au3's d orbitals hold 9.72 electrons, and dxy + dx²−y² − (dxz + dyz)/2 − dz² is +0.03, with z along the axis of Vzz. These counts move charge from anions to cations, so they compare only between sites with like neighbours, and to about 0.03 electron. A positive imbalance makes Vzz more positive, but uneven p orbitals, which aren't counted, often outweigh it.", "The isomer shift is against a source in Pt, from the density at the nucleus by a straight line that is fitted to the measured shifts of 12 sites. It misses those by nearly a fifth of their range, so the shift isn't given as a value."]}, "run_times": {"this_property": ["r²SCAN single point with electric field gradients (12 atoms, 864 k-points): 53 s on 16 vCPUs (Intel Xeon).", "r²SCAN single point with electric field gradients on a coarser k-mesh as a check (12 atoms, 450 k-points): 84 s on 4 vCPUs (Intel Xeon).", "r²SCAN single point (12 atoms, 480 k-points): 26 s on 16 vCPUs (AMD EPYC).", "Together these used 27 vCPU-minutes."]}}